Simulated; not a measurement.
{"formula": "Y6Ge3S14", "space_group": "P3", "property": "effective masses", "method": {"name": "r²SCAN without spin–orbit coupling or phonons, as the bare bands' conductivity masses, averaged over each edge's carriers at 300 K", "program": "The DFT code and BoltzTraP2 26.3.1", "known_error": "We have no test on bands as narrow as its holes', whose masses depend strongly on the functional, and whose real carriers often hop as small polarons, while in our tests the electrons' masses of 12 semiconductors were 8% off HSE06's."}, "notes": ["A carrier's mass is the harmonic mean over directions.", "The distance to the next band is the least at one k-point, among the states within 0.1 eV of the edge.", "Coordinates of k are in the reciprocal axes of the conventional cell.", "The remaining notes are on the crystal's structure and ground state.", "The gap in r²SCAN is typically 20 to 30% too narrow, by our tests."], "structure": {"cell": {"a": 9.822, "c": 5.906}, "sites": [["Y", "3d", 0.0256, 0.4714, 0], ["Y", "3d", 0.3034, 0.193, 0.5149], ["Ge", "1a", 0, 0, 0.0908], ["Ge", "1b", "1/3", "2/3", 0.5789], ["Ge", "1c", "2/3", "1/3", 0.2234], ["S", "1a", 0, 0, 0.7177], ["S", "1b", "1/3", "2/3", 0.2072], ["S", "3d", 0.0896, 0.2351, 0.2494], ["S", "3d", 0.1889, 0.7569, 0.7404], ["S", "3d", 0.4047, 0.2293, 0.9513], ["S", "3d", 0.515, 0.0786, 0.4466]], "relaxed_in": "r²SCAN", "starting_structure": "a calculated one from the Alexandria database"}, "values": {"electron_mass_mₑ": 0.96, "electron_masses_by_direction_mₑ": {"in the ab plane": 2.5, "along c": 0.43}, "electron_density_of_states_mass_mₑ": 2.0, "effective_density_of_conduction_states_at_300_K_per_cm3": 6.8e+19, "conduction_bottom_at": "near k = (0.03, −0.02, 0.36)", "distance_to_the_next_conduction_band_eV": 0.14, "hole_mass_mₑ": 7.1, "hole_masses_by_direction_mₑ": {"in the ab plane": 5.7, "along c": 14}, "hole_density_of_states_mass_mₑ": 12, "effective_density_of_valence_states_at_300_K_per_cm3": 1e+21, "valence_top_at": "M", "distance_to_the_next_valence_band_eV": 0.99}, "ground_state": {"method": "r²SCAN", "program": "dft", "energy_above_hull_meV_per_atom": 27, "magnetic_order": "none"}, "run_times": {"this_property": ["r²SCAN single point with band energies, 6 runs (23 atoms, 24 k-points): from 18 s (bands at 30 k-points) to 72 s (bands at 320 k-points) on 16 vCPUs (AMD EPYC), summing to 5.3 min.", "r²SCAN single point with band energies (23 atoms, 24 k-points, bands at 2 k-points): 18 s on 4 vCPUs (AMD EPYC).", "BoltzTraP2, band interpolation and Boltzmann transport (23 atoms, 3 bands, 501 irreducible k-points): 15 s on 4 vCPUs (AMD EPYC).", "Together these used 86 vCPU-minutes."]}}